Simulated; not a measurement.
{"material": "amorphous Ca₀.₅Ti₀.₅O₁.₀₉N₀.₂₇ on 4H-SiC", "family": "amorphous insulators on GaN and silicon carbide", "design": {"channel": "4H-SiC", "host": "Ti", "guest": "Ca", "share": 0.5, "nitrogen": 0.2}, "what": "one periodic stack of amorphous Ca₀.₅Ti₀.₅O₁.₀₉N₀.₂₇ and 4H-SiC(0001), with two interfaces", "formula": "Ca22Ti22C120H24N14O57Si120", "method": "Quenched from the melt with the learned potential PET-MAD, and partly relaxed in r²SCAN with the channel's inner planes held. The barriers use this stack's line-up, HSE06 edges for the channel, and dielectric-dependent PBE0 edges for the vibrating glass. The channel is two mirrored halves, whose backs are capped with hydrogen and face each other across a gap.", "check_against_measurements": {"summary": "Barriers for holes were compared with 18 photoemission values from three groups, mostly of simple oxides on GaN. A change of insulator within one group's values was 0.63 eV off, against 1.03 eV for predicting no change, but among the metal oxides alone it was hardly better than predicting no change. Barriers for electrons failed the same check (1.6 eV off, no better than no change), and oxynitrides, the interface's own dipole and the other properties are unchecked.", "properties": {"barrier for holes": {"bar": "missed, with an error in a change of 0.63 eV, where 0.5 was allowed and predicting no change gives 1.03", "least_change_taken_as_resolved": "0.65 eV"}}, "failed": {"barrier for electrons": "an error in a change of 1.63 eV, against a bar of 0.50 and 1.60 for predicting no change"}}, "known_limit": "Against 12 measured cases on GaN and SiC, ten of this method's conduction edges were within about 0.8 eV, as often high as low. MgO's was about 3 eV too low, and that of an oxide of Al and Ti 1.5 eV too high. So a change in the barrier for electrons between insulators was no better than predicting none.", "caveats": ["By our own rule, a cell is partly crystallised if its cations' strongest Bragg peak is over half a perfect crystal's. Glassy ones have 0.15 to 0.4 of it, and some lie between.", "The hybrid's gaps of these glasses can miss those of real films by about 2 eV either way. Silica's is 9.9 eV against a measured 8.9 (Afanas'ev and Stesmans, 2000), and MgO's barriers on GaN are 2.3 eV for holes and 0.1 for electrons, against a measured 1.2 and 2.8 (Supardan and colleagues, 2019)."], "quench_ps": 13.8, "partly_crystallised": false, "strongest_bragg_peak_of_the_cations": 0.23, "barriers_ev": {"electrons": -0.071, "holes": 1.514}, "r2scan_gap_at_one_k_point_ev": 1.579, "largest_force_left_ev_angstrom": 0.051, "structure_from_learned_potential": {"lattice_angstrom": [[9.228, 5.328, 0.0], [-9.228, 5.328, 0.0], [0.0, 0.0, 46.559]], "sites_fractional": [["Si", 1.0, 0.5059, 0.5879], ["Si", 0.1643, 0.8358, 0.5895], ["Si", 0.9952, 0.9998, 0.5893], ["Si", 0.1672, 0.3348, 0.587], ["Si", 0.3325, 0.6693, 0.5898], ["Si", 0.3278, 0.1639, 0.5892], ["Si", 0.4973, 0.4994, 0.5893], ["Si", 0.6651, 0.8341, 0.5886], ["Si", 0.5031, 0.0053, 0.5902], ["Si", 0.6648, 0.3376, 0.5875], ["Si", 0.8296, 0.6686, 0.5886], ["Si", 0.8366, 0.171, 0.5893], ["C", 0.1671, 0.6711, 0.5754], ["C", 0.3329, 0.0003, 0.576], ["C", 0.163, 0.1653, 0.575], ["C", 0.3329, 0.5025, 0.5753], ["C", 0.4998, 0.8362, 0.576], ["C", 0.4949, 0.3315, 0.5753], ["C", 0.6636, 0.667, 0.5751], ["C", 0.8316, 0.0024, 0.5754], ["C", 0.6695, 0.1711, 0.5758], ["C", 0.8322, 0.5035, 0.5746], ["C", 0.9981, 0.835, 0.5755], ["C", 0.0005, 0.3375, 0.5753], ["Si", 0.167, 0.6679, 0.5348], ["Si", 0.3332, 0.9998, 0.5351], ["Si", 0.166, 0.166, 0.5345], ["Si", 0.3336, 0.5008, 0.5347], ["Si", 0.4998, 0.8338, 0.5351], ["Si", 0.4986, 0.3327, 0.5347], ["Si", 0.666, 0.6666, 0.5346], ["Si", 0.833, 0.0004, 0.5347], ["Si", 0.6671, 0.1671, 0.5349], ["Si", 0.8332, 0.5008, 0.5343], ["Si", 0.9997, 0.8336, 0.5348], ["Si", 0.9998, 0.334, 0.5345], ["C", 0.1667, 0.5, 0.5211], ["C", 0.3333, 0.8333, 0.5211], ["C", 0.1667, 1.0, 0.5211], ["C", 0.3333, 0.3333, 0.5211], ["C", 0.5, 0.6667, 0.5211], ["C", 0.5, 0.1667, 0.5211], ["C", 0.6667, 0.5, 0.5211], ["C", 0.8333, 0.8333, 0.5211], ["C", 0.6667, 1.0, 0.5211], ["C", 0.8333, 0.3333, 0.5211], ["C", 0.0, 0.6667, 0.5211], ["C", 0.0, 0.1667, 0.5211], ["Si", 0.1667, 0.5, 0.4804], ["Si", 0.3333, 0.8333, 0.4804], ["Si", 0.1667, 1.0, 0.4804], ["Si", 0.3333, 0.3333, 0.4804], ["Si", 0.5, 0.6667, 0.4804], ["Si", 0.5, 0.1667, 0.4804], ["Si", 0.6667, 0.5, 0.4804], ["Si", 0.8333, 0.8333, 0.4804], ["Si", 0.6667, 1.0, 0.4804], ["Si", 0.8333, 0.3333, 0.4804], ["Si", 0.0, 0.6667, 0.4804], ["Si", 0.0, 0.1667, 0.4804], ["C", 0.1667, 0.6667, 0.4669], ["C", 0.3333, 0.0, 0.4669], ["C", 0.1667, 0.1667, 0.4669], ["C", 0.3333, 0.5, 0.4669], ["C", 0.5, 0.8333, 0.4669], ["C", 0.5, 0.3333, 0.4669], ["C", 0.6667, 0.6667, 0.4669], ["C", 0.8333, 0.0, 0.4669], ["C", 0.6667, 0.1667, 0.4669], ["C", 0.8333, 0.5, 0.4669], ["C", 0.0, 0.8333, 0.4669], ["C", 0.0, 0.3333, 0.4669], ["Si", 0.1667, 0.6667, 0.4263], ["Si", 0.3333, 0.0, 0.4263], ["Si", 0.1667, 0.1667, 0.4263], ["Si", 0.3333, 0.5, 0.4263], ["Si", 0.5, 0.8333, 0.4263], ["Si", 0.5, 0.3333, 0.4263], ["Si", 0.6667, 0.6667, 0.4263], ["Si", 0.8333, 0.0, 0.4263], ["Si", 0.6667, 0.1667, 0.4263], ["Si", 0.8333, 0.5, 0.4263], ["Si", 0.0, 0.8333, 0.4263], ["Si", 0.0, 0.3333, 0.4263], ["C", 1.0, 0.5, 0.413], ["C", 0.1667, 0.8333, 0.413], ["C", 0.0, 0.0, 0.413], ["C", 0.1667, 0.3333, 0.413], ["C", 0.3333, 0.6667, 0.413], ["C", 0.3333, 0.1667, 0.413], ["C", 0.5, 0.5, 0.413], ["C", 0.6667, 0.8333, 0.413], ["C", 0.5, 1.0, 0.413], ["C", 0.6667, 0.3333, 0.413], ["C", 0.8333, 0.6667, 0.413], ["C", 0.8333, 0.1667, 0.413], ["Si", 1.0, 0.5, 0.3723], ["Si", 0.1667, 0.8333, 0.3723], ["Si", 0.0, 0.0, 0.3723], ["Si", 0.1667, 0.3333, 0.3723], ["Si", 0.3333, 0.6667, 0.3723], ["Si", 0.3333, 0.1667, 0.3723], ["Si", 0.5, 0.5, 0.3723], ["Si", 0.6667, 0.8333, 0.3723], ["Si", 0.5, 1.0, 0.3723], ["Si", 0.6667, 0.3333, 0.3723], ["Si", 0.8333, 0.6667, 0.3723], ["Si", 0.8333, 0.1667, 0.3723], ["C", 0.1667, 0.6667, 0.3587], ["C", 0.3333, 0.0, 0.3587], ["C", 0.1667, 0.1667, 0.3587], ["C", 0.3333, 0.5, 0.3587], ["C", 0.5, 0.8333, 0.3587], ["C", 0.5, 0.3333, 0.3587], ["C", 0.6667, 0.6667, 0.3587], ["C", 0.8333, 0.0, 0.3587], ["C", 0.6667, 0.1667, 0.3587], ["C", 0.8333, 0.5, 0.3587], ["C", 0.0, 0.8333, 0.3587], ["C", 0.0, 0.3333, 0.3587], ["H", 0.1667, 0.6667, 0.3357], ["H", 0.3333, 0.0, 0.3357], ["H", 0.1667, 0.1667, 0.3357], ["H", 0.3333, 0.5, 0.3357], ["H", 0.5, 0.8333, 0.3357], ["H", 0.5, 0.3333, 0.3357], ["H", 0.6667, 0.6667, 0.3357], ["H", 0.8333, 0.0, 0.3357], ["H", 0.6667, 0.1667, 0.3357], ["H", 0.8333, 0.5, 0.3357], ["H", 0.0, 0.8333, 0.3357], ["H", 0.0, 0.3333, 0.3357], ["Si", 0.0059, 0.5065, 0.9989], ["Si", 0.1761, 0.8414, 0.9987], ["Si", 0.0033, 0.0039, 0.9986], ["Si", 0.17, 0.343, 0.0011], ["Si", 0.338, 0.6726, 0.0006], ["Si", 0.3414, 0.17, 0.9988], ["Si", 0.4996, 0.5032, 0.9993], ["Si", 0.6692, 0.8333, 0.9971], ["Si", 0.5017, 0.0041, 0.9979], ["Si", 0.6678, 0.3368, 0.0084], ["Si", 0.8342, 0.6709, 0.9984], ["Si", 0.8372, 0.1755, 0.9997], ["C", 0.1694, 0.6719, 0.0133], ["C", 0.3382, 0.0043, 0.0137], ["C", 0.1716, 0.1725, 0.012], ["C", 0.3363, 0.5053, 0.0144], ["C", 0.5054, 0.8393, 0.0122], ["C", 0.5017, 0.3377, 0.0142], ["C", 0.6684, 0.6688, 0.013], ["C", 0.8353, 0.0042, 0.0121], ["C", 0.6674, 0.1688, 0.0138], ["C", 0.8374, 0.5044, 0.0126], ["C", 0.0038, 0.8364, 0.0122], ["C", 0.0023, 0.3397, 0.0139], ["Si", 0.1674, 0.6677, 0.0538], ["Si", 0.3337, 0.0, 0.0538], ["Si", 0.1672, 0.1671, 0.0533], ["Si", 0.334, 0.5013, 0.0543], ["Si", 0.5011, 0.8344, 0.0533], ["Si", 0.4993, 0.3338, 0.055], ["Si", 0.667, 0.6679, 0.0534], ["Si", 0.8337, 0.0002, 0.0531], ["Si", 0.6661, 0.1655, 0.0548], ["Si", 0.835, 0.5017, 0.0545], ["Si", 0.0007, 0.8342, 0.0532], ["Si", 0.0007, 0.3345, 0.0542], ["C", 0.1667, 0.5, 0.0675], ["C", 0.3333, 0.8333, 0.0675], ["C", 0.1667, 1.0, 0.0675], ["C", 0.3333, 0.3333, 0.0675], ["C", 0.5, 0.6667, 0.0675], ["C", 0.5, 0.1667, 0.0675], ["C", 0.6667, 0.5, 0.0675], ["C", 0.8333, 0.8333, 0.0675], ["C", 0.6667, 1.0, 0.0675], ["C", 0.8333, 0.3333, 0.0675], ["C", 0.0, 0.6667, 0.0675], ["C", 0.0, 0.1667, 0.0675], ["Si", 0.1667, 0.5, 0.1082], ["Si", 0.3333, 0.8333, 0.1082], ["Si", 0.1667, 1.0, 0.1082], ["Si", 0.3333, 0.3333, 0.1082], ["Si", 0.5, 0.6667, 0.1082], ["Si", 0.5, 0.1667, 0.1082], ["Si", 0.6667, 0.5, 0.1082], ["Si", 0.8333, 0.8333, 0.1082], ["Si", 0.6667, 1.0, 0.1082], ["Si", 0.8333, 0.3333, 0.1082], ["Si", 0.0, 0.6667, 0.1082], ["Si", 0.0, 0.1667, 0.1082], ["C", 0.1667, 0.6667, 0.1217], ["C", 0.3333, 0.0, 0.1217], ["C", 0.1667, 0.1667, 0.1217], ["C", 0.3333, 0.5, 0.1217], ["C", 0.5, 0.8333, 0.1217], ["C", 0.5, 0.3333, 0.1217], ["C", 0.6667, 0.6667, 0.1217], ["C", 0.8333, 0.0, 0.1217], ["C", 0.6667, 0.1667, 0.1217], ["C", 0.8333, 0.5, 0.1217], ["C", 0.0, 0.8333, 0.1217], ["C", 0.0, 0.3333, 0.1217], ["Si", 0.1667, 0.6667, 0.1622], ["Si", 0.3333, 0.0, 0.1622], ["Si", 0.1667, 0.1667, 0.1622], ["Si", 0.3333, 0.5, 0.1622], ["Si", 0.5, 0.8333, 0.1622], ["Si", 0.5, 0.3333, 0.1622], ["Si", 0.6667, 0.6667, 0.1622], ["Si", 0.8333, 0.0, 0.1622], ["Si", 0.6667, 0.1667, 0.1622], ["Si", 0.8333, 0.5, 0.1622], ["Si", 0.0, 0.8333, 0.1622], ["Si", 0.0, 0.3333, 0.1622], ["C", 1.0, 0.5, 0.1756], ["C", 0.1667, 0.8333, 0.1756], ["C", 0.0, 0.0, 0.1756], ["C", 0.1667, 0.3333, 0.1756], ["C", 0.3333, 0.6667, 0.1756], ["C", 0.3333, 0.1667, 0.1756], ["C", 0.5, 0.5, 0.1756], ["C", 0.6667, 0.8333, 0.1756], ["C", 0.5, 1.0, 0.1756], ["C", 0.6667, 0.3333, 0.1756], ["C", 0.8333, 0.6667, 0.1756], ["C", 0.8333, 0.1667, 0.1756], ["Si", 1.0, 0.5, 0.2163], ["Si", 0.1667, 0.8333, 0.2163], ["Si", 0.0, 0.0, 0.2163], ["Si", 0.1667, 0.3333, 0.2163], ["Si", 0.3333, 0.6667, 0.2163], ["Si", 0.3333, 0.1667, 0.2163], ["Si", 0.5, 0.5, 0.2163], ["Si", 0.6667, 0.8333, 0.2163], ["Si", 0.5, 1.0, 0.2163], ["Si", 0.6667, 0.3333, 0.2163], ["Si", 0.8333, 0.6667, 0.2163], ["Si", 0.8333, 0.1667, 0.2163], ["C", 0.1667, 0.6667, 0.2299], ["C", 0.3333, 0.0, 0.2299], ["C", 0.1667, 0.1667, 0.2299], ["C", 0.3333, 0.5, 0.2299], ["C", 0.5, 0.8333, 0.2299], ["C", 0.5, 0.3333, 0.2299], ["C", 0.6667, 0.6667, 0.2299], ["C", 0.8333, 0.0, 0.2299], ["C", 0.6667, 0.1667, 0.2299], ["C", 0.8333, 0.5, 0.2299], ["C", 0.0, 0.8333, 0.2299], ["C", 0.0, 0.3333, 0.2299], ["H", 0.1667, 0.6667, 0.2528], ["H", 0.3333, 0.0, 0.2528], ["H", 0.1667, 0.1667, 0.2528], ["H", 0.3333, 0.5, 0.2528], ["H", 0.5, 0.8333, 0.2528], ["H", 0.5, 0.3333, 0.2528], ["H", 0.6667, 0.6667, 0.2528], ["H", 0.8333, 0.0, 0.2528], ["H", 0.6667, 0.1667, 0.2528], ["H", 0.8333, 0.5, 0.2528], ["H", 0.0, 0.8333, 0.2528], ["H", 0.0, 0.3333, 0.2528], ["Ca", 0.328, 0.5089, 0.6546], ["Ti", 0.6967, 0.0576, 0.7093], ["Ti", 0.8253, 0.7723, 0.7697], ["O", 0.9419, 0.6334, 0.7225], ["Ca", 0.6469, 0.6146, 0.9357], ["O", 0.9832, 0.8307, 0.673], ["Ti", 0.2732, 0.9816, 0.7491], ["Ca", 0.1686, 0.5419, 0.8636], ["Ca", 0.9753, 0.0363, 0.7155], ["Ti", 0.5121, 0.7771, 0.8236], ["O", 0.1996, 0.8579, 0.9635], ["O", 0.0701, 0.6441, 0.8305], ["O", 0.8575, 0.1825, 0.6251], ["O", 0.8876, 0.9537, 0.7808], ["O", 0.3937, 0.8069, 0.8482], ["N", 0.4286, 0.4069, 0.7794], ["Ti", 0.1552, 0.0175, 0.6493], ["O", 0.0702, 0.9813, 0.8434], ["O", 0.5297, 0.0389, 0.6881], ["O", 0.5072, 0.0193, 0.9631], ["O", 0.7833, 0.1156, 0.8499], ["O", 0.6811, 0.8336, 0.624], ["O", 0.2978, 0.1408, 0.6243], ["N", 0.8236, 0.6706, 0.6262], ["Ti", 0.3769, 0.7444, 0.7216], ["O", 0.7842, 0.2522, 0.7028], ["Ca", 0.8733, 0.7764, 0.8512], ["O", 0.8373, 0.6577, 0.7997], ["Ti", 0.4388, 0.1444, 0.6967], ["O", 0.8197, 0.0956, 0.7434], ["O", 0.2546, 0.8209, 0.7286], ["O", 0.0726, 0.3519, 0.6728], ["O", 0.485, 0.487, 0.9653], ["Ti", 0.6408, 0.4858, 0.6467], ["Ca", 0.6906, 0.2073, 0.6527], ["O", 0.3311, 0.6669, 0.9655], ["Ca", 0.9244, 0.3021, 0.7707], ["O", 0.2403, 0.5481, 0.91], ["Ti", 0.0727, 0.7889, 0.7049], ["O", 0.0199, 0.1729, 0.9069], ["O", 0.33, 0.6695, 0.6245], ["Ca", 0.2194, 0.6786, 0.7868], ["N", 0.7573, 0.3143, 0.8042], ["Ca", 0.9855, 0.4631, 0.6987], ["O", 0.7556, 0.5067, 0.8502], ["O", 0.0064, 0.0057, 0.9635], ["O", 0.2941, 0.594, 0.7468], ["Ca", 0.5994, 0.546, 0.8205], ["O", 0.8353, 0.5079, 0.6695], ["O", 0.2048, 0.0269, 0.9143], ["Ca", 0.5234, 0.2836, 0.8713], ["Ca", 0.8308, 0.0266, 0.9389], ["Ca", 0.1736, 0.1668, 0.8731], ["N", 0.4248, 0.1526, 0.7364], ["Ca", 0.5503, 0.9785, 0.8808], ["O", 0.5326, 0.5766, 0.7257], ["Ti", 0.6717, 0.138, 0.8232], ["O", 0.6657, 0.4268, 0.9088], ["O", 0.9981, 0.5238, 0.623], ["N", 0.3714, 0.3207, 0.8378], ["N", 0.6115, 0.9675, 0.7991], ["O", 0.1148, 0.1341, 0.6729], ["Ca", 0.6954, 0.5049, 0.7114], ["O", 0.8952, 0.7087, 0.8959], ["Ca", 0.6934, 0.244, 0.9341], ["Ca", 0.3593, 0.8501, 0.6547], ["O", 0.515, 0.0194, 0.6247], ["Ti", 0.8155, 0.8298, 0.6474], ["O", 0.8337, 0.6633, 0.9638], ["Ti", 0.9167, 0.2351, 0.8833], ["O", 0.4277, 0.7063, 0.6871], ["O", 0.746, 0.1075, 0.9052], ["N", 0.5032, 0.4911, 0.6259], ["Ti", 0.351, 0.0342, 0.9393], ["O", 0.1684, 0.3651, 0.9658], ["N", 0.3638, 0.1743, 0.9628], ["O", 0.6465, 0.7561, 0.8438], ["O", 0.287, 0.9603, 0.7874], ["O", 0.8299, 0.1933, 0.9656], ["N", 0.6389, 0.7274, 0.779], ["Ti", 0.8291, 0.5165, 0.8872], ["O", 0.798, 0.7935, 0.7293], ["Ti", 0.8985, 0.5253, 0.81], ["O", 0.1524, 0.8371, 0.6256], ["Ti", 0.6436, 0.7617, 0.7035], ["O", 0.543, 0.3249, 0.6787], ["Ca", 0.2448, 0.9171, 0.8355], ["O", 0.1269, 0.6883, 0.6778], ["N", 0.3701, 0.5957, 0.8084], ["Ti", 0.289, 0.3837, 0.8091], ["Ti", 0.024, 0.2109, 0.648], ["O", 0.0974, 0.9377, 0.7337], ["N", 0.9827, 0.9937, 0.627], ["O", 0.0709, 0.2957, 0.8552], ["O", 0.2677, 0.9997, 0.6804], ["Ca", 0.0174, 0.8253, 0.9355], ["Ca", 0.4699, 0.2201, 0.7926], ["O", 0.6657, 0.3527, 0.6226], ["Ti", 0.1827, 0.5255, 0.9454], ["N", 0.9282, 0.4136, 0.891], ["Ca", 0.1883, 0.2013, 0.9403], ["O", 0.1033, 0.2867, 0.7929], ["O", 0.0183, 0.5177, 0.9636], ["O", 0.4826, 0.1081, 0.9075], ["O", 0.675, 0.6555, 0.6746], ["N", 0.7624, 0.9551, 0.6859], ["N", 0.5646, 0.8674, 0.7335], ["O", 0.1661, 0.3274, 0.6226], ["Ca", 0.9682, 0.1021, 0.8217], ["O", 0.9933, 0.5311, 0.7773], ["Ti", 0.9775, 0.6464, 0.6475], ["Ti", 0.458, 0.5713, 0.7623], ["Ti", 0.6911, 0.9292, 0.7678], ["O", 0.5041, 0.1123, 0.84], ["O", 0.6734, 0.8227, 0.9624]]}, "structure_after_r2scan": {"lattice_angstrom": [[9.228, 5.328, 0.0], [-9.228, 5.328, 0.0], [0.0, 0.0, 46.559]], "sites_fractional": [["Si", 0.9984, 0.5016, 0.5877], ["Si", 0.1623, 0.8313, 0.5895], ["Si", 0.9927, 0.9947, 0.5892], ["Si", 0.1654, 0.3302, 0.5867], ["Si", 0.3309, 0.6651, 0.5895], ["Si", 0.3254, 0.1595, 0.5891], ["Si", 0.4963, 0.495, 0.589], ["Si", 0.6634, 0.8301, 0.5885], ["Si", 0.5004, 0.0003, 0.5901], ["Si", 0.6632, 0.3325, 0.5874], ["Si", 0.8277, 0.6638, 0.5887], ["Si", 0.8353, 0.1671, 0.5894], ["C", 0.1656, 0.6673, 0.5753], ["C", 0.331, 0.9966, 0.5761], ["C", 0.1612, 0.1613, 0.5749], ["C", 0.3315, 0.4985, 0.5753], ["C", 0.4982, 0.8324, 0.5759], ["C", 0.4935, 0.3271, 0.5752], ["C", 0.6625, 0.6637, 0.575], ["C", 0.8298, 0.9988, 0.5755], ["C", 0.6677, 0.1666, 0.576], ["C", 0.8305, 0.4992, 0.5746], ["C", 0.9964, 0.8307, 0.5756], ["C", 0.9992, 0.3338, 0.5753], ["Si", 0.1668, 0.6674, 0.5347], ["Si", 0.3329, 0.9991, 0.5351], ["Si", 0.1656, 0.1651, 0.5345], ["Si", 0.3334, 0.5001, 0.5347], ["Si", 0.4997, 0.8332, 0.5351], ["Si", 0.4982, 0.3318, 0.5347], ["Si", 0.6659, 0.666, 0.5346], ["Si", 0.8327, 0.9999, 0.5347], ["Si", 0.667, 0.1663, 0.5349], ["Si", 0.8329, 0.5003, 0.5343], ["Si", 0.9994, 0.8328, 0.5348], ["Si", 0.9995, 0.3334, 0.5345], ["C", 0.1667, 0.5, 0.5211], ["C", 0.3333, 0.8333, 0.5211], ["C", 0.1667, 1.0, 0.5211], ["C", 0.3333, 0.3333, 0.5211], ["C", 0.5, 0.6667, 0.5211], ["C", 0.5, 0.1667, 0.5211], ["C", 0.6667, 0.5, 0.5211], ["C", 0.8333, 0.8333, 0.5211], ["C", 0.6667, 1.0, 0.5211], ["C", 0.8333, 0.3333, 0.5211], ["C", 0.0, 0.6667, 0.5211], ["C", 0.0, 0.1667, 0.5211], ["Si", 0.1667, 0.5, 0.4804], ["Si", 0.3333, 0.8333, 0.4804], ["Si", 0.1667, 1.0, 0.4804], ["Si", 0.3333, 0.3333, 0.4804], ["Si", 0.5, 0.6667, 0.4804], ["Si", 0.5, 0.1667, 0.4804], ["Si", 0.6667, 0.5, 0.4804], ["Si", 0.8333, 0.8333, 0.4804], ["Si", 0.6667, 1.0, 0.4804], ["Si", 0.8333, 0.3333, 0.4804], ["Si", 0.0, 0.6667, 0.4804], ["Si", 0.0, 0.1667, 0.4804], ["C", 0.1667, 0.6667, 0.4669], ["C", 0.3333, 0.0, 0.4669], ["C", 0.1667, 0.1667, 0.4669], ["C", 0.3333, 0.5, 0.4669], ["C", 0.5, 0.8333, 0.4669], ["C", 0.5, 0.3333, 0.4669], ["C", 0.6667, 0.6667, 0.4669], ["C", 0.8333, 0.0, 0.4669], ["C", 0.6667, 0.1667, 0.4669], ["C", 0.8333, 0.5, 0.4669], ["C", 0.0, 0.8333, 0.4669], ["C", 0.0, 0.3333, 0.4669], ["Si", 0.1667, 0.6667, 0.4263], ["Si", 0.3333, 0.0, 0.4263], ["Si", 0.1667, 0.1667, 0.4263], ["Si", 0.3333, 0.5, 0.4263], ["Si", 0.5, 0.8333, 0.4263], ["Si", 0.5, 0.3333, 0.4263], ["Si", 0.6667, 0.6667, 0.4263], ["Si", 0.8333, 0.0, 0.4263], ["Si", 0.6667, 0.1667, 0.4263], ["Si", 0.8333, 0.5, 0.4263], ["Si", 0.0, 0.8333, 0.4263], ["Si", 0.0, 0.3333, 0.4263], ["C", 1.0, 0.5, 0.413], ["C", 0.1667, 0.8333, 0.413], ["C", 0.0, 0.0, 0.413], ["C", 0.1667, 0.3333, 0.413], ["C", 0.3333, 0.6667, 0.413], ["C", 0.3333, 0.1667, 0.413], ["C", 0.5, 0.5, 0.413], ["C", 0.6667, 0.8333, 0.413], ["C", 0.5, 1.0, 0.413], ["C", 0.6667, 0.3333, 0.413], ["C", 0.8333, 0.6667, 0.413], ["C", 0.8333, 0.1667, 0.413], ["Si", 1.0, 0.5, 0.3723], ["Si", 0.1667, 0.8333, 0.3723], ["Si", 0.0, 0.0, 0.3723], ["Si", 0.1667, 0.3333, 0.3723], ["Si", 0.3333, 0.6667, 0.3723], ["Si", 0.3333, 0.1667, 0.3723], ["Si", 0.5, 0.5, 0.3723], ["Si", 0.6667, 0.8333, 0.3723], ["Si", 0.5, 1.0, 0.3723], ["Si", 0.6667, 0.3333, 0.3723], ["Si", 0.8333, 0.6667, 0.3723], ["Si", 0.8333, 0.1667, 0.3723], ["C", 0.1667, 0.6667, 0.3587], ["C", 0.3333, 0.0, 0.3587], ["C", 0.1667, 0.1667, 0.3587], ["C", 0.3333, 0.5, 0.3587], ["C", 0.5, 0.8333, 0.3587], ["C", 0.5, 0.3333, 0.3587], ["C", 0.6667, 0.6667, 0.3587], ["C", 0.8333, 0.0, 0.3587], ["C", 0.6667, 0.1667, 0.3587], ["C", 0.8333, 0.5, 0.3587], ["C", 0.0, 0.8333, 0.3587], ["C", 0.0, 0.3333, 0.3587], ["H", 0.1667, 0.6667, 0.3357], ["H", 0.3333, 0.0, 0.3357], ["H", 0.1667, 0.1667, 0.3357], ["H", 0.3333, 0.5, 0.3357], ["H", 0.5, 0.8333, 0.3357], ["H", 0.5, 0.3333, 0.3357], ["H", 0.6667, 0.6667, 0.3357], ["H", 0.8333, 0.0, 0.3357], ["H", 0.6667, 0.1667, 0.3357], ["H", 0.8333, 0.5, 0.3357], ["H", 0.0, 0.8333, 0.3357], ["H", 0.0, 0.3333, 0.3357], ["Si", 0.005, 0.5033, 0.9991], ["Si", 0.1746, 0.838, 0.9991], ["Si", 0.0025, 0.0003, 0.9987], ["Si", 0.169, 0.3395, 0.001], ["Si", 0.3366, 0.6693, 0.0005], ["Si", 0.3407, 0.1674, 0.9988], ["Si", 0.4987, 0.4997, 0.9995], ["Si", 0.6674, 0.8287, 0.9972], ["Si", 0.501, 0.0008, 0.9984], ["Si", 0.6675, 0.3348, 0.0082], ["Si", 0.8335, 0.6677, 0.9987], ["Si", 0.8366, 0.1718, 0.9996], ["C", 0.1689, 0.6695, 0.0133], ["C", 0.3373, 0.0016, 0.0138], ["C", 0.1707, 0.1697, 0.0119], ["C", 0.3354, 0.5027, 0.0142], ["C", 0.5043, 0.836, 0.0122], ["C", 0.501, 0.3349, 0.0143], ["C", 0.6676, 0.6656, 0.0131], ["C", 0.8344, 0.0008, 0.0119], ["C", 0.6674, 0.1669, 0.0136], ["C", 0.837, 0.502, 0.0128], ["C", 0.0032, 0.8338, 0.0123], ["C", 0.0015, 0.3365, 0.0138], ["Si", 0.1672, 0.6672, 0.0538], ["Si", 0.3335, 0.9996, 0.0538], ["Si", 0.1671, 0.1667, 0.0533], ["Si", 0.3339, 0.501, 0.0542], ["Si", 0.5007, 0.8336, 0.0532], ["Si", 0.4992, 0.3333, 0.0549], ["Si", 0.6667, 0.6672, 0.0534], ["Si", 0.8335, 0.9997, 0.053], ["Si", 0.6661, 0.1656, 0.0547], ["Si", 0.8347, 0.501, 0.0546], ["Si", 0.0005, 0.8337, 0.0533], ["Si", 0.0006, 0.3339, 0.054], ["C", 0.1667, 0.5, 0.0675], ["C", 0.3333, 0.8333, 0.0675], ["C", 0.1667, 1.0, 0.0675], ["C", 0.3333, 0.3333, 0.0675], ["C", 0.5, 0.6667, 0.0675], ["C", 0.5, 0.1667, 0.0675], ["C", 0.6667, 0.5, 0.0675], ["C", 0.8333, 0.8333, 0.0675], ["C", 0.6667, 1.0, 0.0675], ["C", 0.8333, 0.3333, 0.0675], ["C", 0.0, 0.6667, 0.0675], ["C", 0.0, 0.1667, 0.0675], ["Si", 0.1667, 0.5, 0.1082], ["Si", 0.3333, 0.8333, 0.1082], ["Si", 0.1667, 1.0, 0.1082], ["Si", 0.3333, 0.3333, 0.1082], ["Si", 0.5, 0.6667, 0.1082], ["Si", 0.5, 0.1667, 0.1082], ["Si", 0.6667, 0.5, 0.1082], ["Si", 0.8333, 0.8333, 0.1082], ["Si", 0.6667, 1.0, 0.1082], ["Si", 0.8333, 0.3333, 0.1082], ["Si", 0.0, 0.6667, 0.1082], ["Si", 0.0, 0.1667, 0.1082], ["C", 0.1667, 0.6667, 0.1217], ["C", 0.3333, 0.0, 0.1217], ["C", 0.1667, 0.1667, 0.1217], ["C", 0.3333, 0.5, 0.1217], ["C", 0.5, 0.8333, 0.1217], ["C", 0.5, 0.3333, 0.1217], ["C", 0.6667, 0.6667, 0.1217], ["C", 0.8333, 0.0, 0.1217], ["C", 0.6667, 0.1667, 0.1217], ["C", 0.8333, 0.5, 0.1217], ["C", 0.0, 0.8333, 0.1217], ["C", 0.0, 0.3333, 0.1217], ["Si", 0.1667, 0.6667, 0.1622], ["Si", 0.3333, 0.0, 0.1622], ["Si", 0.1667, 0.1667, 0.1622], ["Si", 0.3333, 0.5, 0.1622], ["Si", 0.5, 0.8333, 0.1622], ["Si", 0.5, 0.3333, 0.1622], ["Si", 0.6667, 0.6667, 0.1622], ["Si", 0.8333, 0.0, 0.1622], ["Si", 0.6667, 0.1667, 0.1622], ["Si", 0.8333, 0.5, 0.1622], ["Si", 0.0, 0.8333, 0.1622], ["Si", 0.0, 0.3333, 0.1622], ["C", 1.0, 0.5, 0.1756], ["C", 0.1667, 0.8333, 0.1756], ["C", 0.0, 0.0, 0.1756], ["C", 0.1667, 0.3333, 0.1756], ["C", 0.3333, 0.6667, 0.1756], ["C", 0.3333, 0.1667, 0.1756], ["C", 0.5, 0.5, 0.1756], ["C", 0.6667, 0.8333, 0.1756], ["C", 0.5, 1.0, 0.1756], ["C", 0.6667, 0.3333, 0.1756], ["C", 0.8333, 0.6667, 0.1756], ["C", 0.8333, 0.1667, 0.1756], ["Si", 1.0, 0.5, 0.2163], ["Si", 0.1667, 0.8333, 0.2163], ["Si", 0.0, 0.0, 0.2163], ["Si", 0.1667, 0.3333, 0.2163], ["Si", 0.3333, 0.6667, 0.2163], ["Si", 0.3333, 0.1667, 0.2163], ["Si", 0.5, 0.5, 0.2163], ["Si", 0.6667, 0.8333, 0.2163], ["Si", 0.5, 1.0, 0.2163], ["Si", 0.6667, 0.3333, 0.2163], ["Si", 0.8333, 0.6667, 0.2163], ["Si", 0.8333, 0.1667, 0.2163], ["C", 0.1667, 0.6667, 0.2299], ["C", 0.3333, 0.0, 0.2299], ["C", 0.1667, 0.1667, 0.2299], ["C", 0.3333, 0.5, 0.2299], ["C", 0.5, 0.8333, 0.2299], ["C", 0.5, 0.3333, 0.2299], ["C", 0.6667, 0.6667, 0.2299], ["C", 0.8333, 0.0, 0.2299], ["C", 0.6667, 0.1667, 0.2299], ["C", 0.8333, 0.5, 0.2299], ["C", 0.0, 0.8333, 0.2299], ["C", 0.0, 0.3333, 0.2299], ["H", 0.1667, 0.6667, 0.2528], ["H", 0.3333, 0.0, 0.2528], ["H", 0.1667, 0.1667, 0.2528], ["H", 0.3333, 0.5, 0.2528], ["H", 0.5, 0.8333, 0.2528], ["H", 0.5, 0.3333, 0.2528], ["H", 0.6667, 0.6667, 0.2528], ["H", 0.8333, 0.0, 0.2528], ["H", 0.6667, 0.1667, 0.2528], ["H", 0.8333, 0.5, 0.2528], ["H", 0.0, 0.8333, 0.2528], ["H", 0.0, 0.3333, 0.2528], ["Ca", 0.3245, 0.4981, 0.6532], ["Ti", 0.6904, 0.0301, 0.7083], ["Ti", 0.8045, 0.7376, 0.7697], ["O", 0.9375, 0.6121, 0.7224], ["Ca", 0.647, 0.5997, 0.9362], ["O", 0.9766, 0.818, 0.6739], ["Ti", 0.2645, 0.9558, 0.7498], ["Ca", 0.1589, 0.5131, 0.8632], ["Ca", 0.9638, 0.0045, 0.7145], ["Ti", 0.4945, 0.741, 0.8245], ["O", 0.1971, 0.8526, 0.9637], ["O", 0.0531, 0.6121, 0.8303], ["O", 0.8566, 0.177, 0.6253], ["O", 0.8657, 0.9184, 0.7812], ["O", 0.3789, 0.7715, 0.8495], ["N", 0.4095, 0.3707, 0.7797], ["Ti", 0.1524, 0.0069, 0.6491], ["O", 0.0562, 0.9454, 0.8435], ["O", 0.5259, 0.0205, 0.6885], ["O", 0.5053, 0.0142, 0.9635], ["O", 0.7702, 0.0795, 0.8493], ["O", 0.6779, 0.8264, 0.624], ["O", 0.2931, 0.1336, 0.6244], ["N", 0.8194, 0.6603, 0.6266], ["Ti", 0.3636, 0.7147, 0.7217], ["O", 0.7967, 0.2202, 0.6995], ["Ca", 0.8591, 0.7402, 0.8504], ["O", 0.8175, 0.6176, 0.7985], ["Ti", 0.4342, 0.1257, 0.6974], ["O", 0.801, 0.0616, 0.7438], ["O", 0.2481, 0.7986, 0.7285], ["O", 0.0829, 0.3504, 0.6722], ["O", 0.484, 0.4801, 0.9655], ["Ti", 0.6387, 0.4764, 0.6461], ["Ca", 0.6825, 0.1931, 0.6525], ["O", 0.3286, 0.6621, 0.9652], ["Ca", 0.9174, 0.2668, 0.7707], ["O", 0.2294, 0.5383, 0.9097], ["Ti", 0.0658, 0.7698, 0.7049], ["O", 0.0121, 0.1503, 0.9063], ["O", 0.3284, 0.6631, 0.6242], ["Ca", 0.2036, 0.6486, 0.7866], ["N", 0.7431, 0.2773, 0.8046], ["Ca", 0.9821, 0.446, 0.6979], ["O", 0.7404, 0.4754, 0.8505], ["O", 0.0068, 0.9993, 0.9635], ["O", 0.2793, 0.5641, 0.7472], ["Ca", 0.5817, 0.5108, 0.8203], ["O", 0.8312, 0.4922, 0.6695], ["O", 0.2017, 0.0167, 0.9144], ["Ca", 0.5131, 0.2545, 0.8724], ["Ca", 0.8278, 0.0135, 0.9397], ["Ca", 0.1604, 0.1326, 0.8731], ["N", 0.4197, 0.1261, 0.7374], ["Ca", 0.5342, 0.9468, 0.8825], ["O", 0.5172, 0.5445, 0.7258], ["Ti", 0.6546, 0.1003, 0.8235], ["O", 0.6601, 0.4042, 0.9094], ["O", 0.9964, 0.517, 0.6228], ["N", 0.3592, 0.2851, 0.8376], ["N", 0.5865, 0.9278, 0.7994], ["O", 0.105, 0.12, 0.673], ["Ca", 0.6925, 0.4884, 0.7114], ["O", 0.8956, 0.6844, 0.8953], ["Ca", 0.6856, 0.2196, 0.9339], ["Ca", 0.3545, 0.8378, 0.6545], ["O", 0.5088, 0.0098, 0.6248], ["Ti", 0.8107, 0.8247, 0.6478], ["O", 0.8337, 0.6579, 0.9641], ["Ti", 0.9054, 0.2052, 0.8823], ["O", 0.4181, 0.6802, 0.6871], ["O", 0.7366, 0.0804, 0.9047], ["N", 0.5029, 0.4837, 0.6256], ["Ti", 0.3466, 0.0248, 0.9404], ["O", 0.1664, 0.3581, 0.9655], ["N", 0.3615, 0.1693, 0.9626], ["O", 0.6302, 0.7186, 0.8438], ["O", 0.2733, 0.9262, 0.7881], ["O", 0.8288, 0.1845, 0.9653], ["N", 0.6178, 0.6911, 0.7787], ["Ti", 0.8205, 0.49, 0.8872], ["O", 0.7829, 0.7578, 0.7295], ["Ti", 0.8821, 0.4889, 0.8099], ["O", 0.1484, 0.8302, 0.6258], ["Ti", 0.6269, 0.7291, 0.7033], ["O", 0.543, 0.3043, 0.6795], ["Ca", 0.231, 0.8826, 0.8363], ["O", 0.1221, 0.6748, 0.6774], ["N", 0.3504, 0.5595, 0.8093], ["Ti", 0.2714, 0.3476, 0.81], ["Ti", 0.0239, 0.2051, 0.648], ["O", 0.0914, 0.9172, 0.734], ["N", 0.9777, 0.9827, 0.6271], ["O", 0.0606, 0.2643, 0.8539], ["O", 0.2637, 0.9873, 0.6801], ["Ca", 0.0148, 0.8133, 0.9353], ["Ca", 0.4524, 0.1865, 0.7944], ["O", 0.6646, 0.344, 0.6225], ["Ti", 0.1798, 0.519, 0.9458], ["N", 0.9168, 0.3842, 0.8891], ["Ca", 0.1845, 0.1936, 0.94], ["O", 0.0894, 0.2449, 0.7928], ["O", 0.0168, 0.5121, 0.9637], ["O", 0.4754, 0.0846, 0.9079], ["O", 0.6649, 0.6318, 0.6747], ["N", 0.75, 0.9208, 0.6853], ["N", 0.55, 0.8373, 0.7333], ["O", 0.1644, 0.3183, 0.6222], ["Ca", 0.9536, 0.0646, 0.8219], ["O", 0.9785, 0.4931, 0.7778], ["Ti", 0.9712, 0.6345, 0.6475], ["Ti", 0.4384, 0.5338, 0.762], ["Ti", 0.6699, 0.8944, 0.768], ["O", 0.4912, 0.0787, 0.8416], ["O", 0.6702, 0.8134, 0.9625]]}, "definitions": "The barrier for holes is the channel's valence edge less the insulator's, and that for electrons is the insulator's conduction edge less the channel's. By our own rule, the glass's valence edge passes over one filled level for every 20 anions, which in oxides usually puts it 0.2 to 0.7 eV under the highest, and with nitrogen can put it further. Its conduction edge passes over up to as many empty levels that are spread over fewer than ten atoms.", "run_times": ["r²SCAN and HSE06 on the channel's crystal (8 atoms): 8 s on 16 vCPUs (Intel Xeon).", "melt, quench and vibrations of the glass with PET-MAD, 6 runs (109 atoms): 1,620 to 3,304 s each on 4 vCPUs (AMD EPYC).", "r²SCAN relaxation of the glass in the DFT code, 6 runs (109 atoms): 229 to 858 s each on 16 vCPUs (Intel Xeon).", "levels of the glass in the DFT code, once with HSE06 and twice with dielectric-dependent PBE0, 6 runs (109 atoms): 409 to 822 s each on 16 vCPUs (Intel Xeon).", "melt and quench of the insulator on the channel with PET-MAD, 10 runs (283 atoms): 1,119 to 1,711 s each on 16 vCPUs (AMD EPYC).", "r²SCAN relaxation of the stack in the DFT code, 10 runs (379 atoms): 227 to 653 s each on 16 vCPUs (Intel Xeon)."]}